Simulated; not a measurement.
{"formula": "Ba2FeGe2O7", "space_group": "P-42_1m", "property": "lattice thermal conductivity", "of": {"temperature_K": 600}, "method": {"name": "the phonons' Boltzmann equation with three-phonon, four-phonon and isotope scattering but none by spins, and wave-like tunnelling between branches, on forces from r²SCAN+U", "program": "The DFT code, phono3py 4.13 and FourPhonon 1.3, with our own scripts for the force constants", "known_error": "In our tests near 300 K, some in PBEsol, crystals that were too anharmonic for this method or had imaginary modes came out at 0.3 to 4 times the measured value."}, "notes": ["The crystal is taken as perfectly ordered, and any mixing of its elements on one kind of site, as in a solid solution, would usually lower the conductivity, and greatly if their masses differ widely.", "The forces are those of the antiferromagnetic state that was calculated, at 0 K. Heat that the spins carry is left out, and so is their scattering of phonons. That scattering would lower the lattice's part, above all where the spins are disordered. In our test at 300 K, MnF₂, MnO and MnTe, and NiO and Fe₂O₃ with a U, came out at 0.7 to 1.4 times their measured conductivities, but Cr₂O₃ at 3.4 times.", "An element's sites are numbered in the order in which the structure lists them.", "Wavevectors q are in the reciprocal axes of the conventional cell.", "The remaining notes are on the crystal's structure and ground state.", "In our tests on oxides, the gap in r²SCAN with a U missed measured ones by 0.5 eV on average, and was about as often too wide as too narrow.", "r²SCAN+U can choose the wrong magnetic order, or give one to a crystal that really has none."], "caution": "Some of these results are doubtful; see the notes after them.", "values": {"conductivity_W_per_m_K": null}, "structure": {"cell": {"a": 8.516, "c": 5.493}, "sites": [["Ba", "4e", 0.1662, 0.6662, 0.4921], ["Fe", "2a", 0, 0, 0], ["Ge", "4e", 0.3615, 0.8615, 0.0351], ["O", "2c", 0, 0.5, 0.8419], ["O", "4e", 0.3642, 0.8642, 0.7209], ["O", "8f", 0.0793, 0.1879, 0.8187]], "relaxed_in": "r²SCAN+U (U = 2.5 eV on Fe)", "starting_structure": "a calculated one from the Materials Project"}, "ground_state": {"method": "r²SCAN+U", "program": "dft", "energy_above_hull_meV_per_atom": 0, "magnetic_order": "antiferromagnetic"}, "notes_on_the_results": {"notes": ["The conductivity isn't settled, since at 600 K the calculated widths of its phonons are on average 10.1% of their frequencies, and we trust this perturbation theory only up to 8%. The fitted force constants give no imaginary phonon.", "The solution itself came to 1.00 W/(m K), as a mean over directions. That and the figures below may be far off, and count as no values. In our tests, crystals that were too anharmonic mostly came out at 0.4 to 0.9 times their measured conductivities, but CuI at 4 times. The force constants were fitted to the forces in 58 randomly displaced supercells, with Born charges found by perturbation theory with PBEsol+U, on the crystal as relaxed in that, with a U of 3.5 eV on Fe.", "By direction, the solution came to 1.09 W/(m K) in the plane of a and b, and 0.82 along c.", "The heat capacity is 2.32 MJ/(m³ K). In displacements as large as classical thermal motion's, the cubic forces are 24% of the harmonic ones. The strongest bonds set that figure, which says little of a loosely held atom. Over all the modes, most of which carry little heat, the phonons' widths are on average 10.1% of their frequencies. Four-phonon collisions make 24% of the scattering of those that carry the heat.", "Half of the heat is carried by phonons below 38 cm⁻¹, and nine tenths below 322, in a spectrum that reaches 841 and whose widest gap runs from 518 to 697. Half is carried by free paths of over 9.1 nm, in modes that hold 0.41% of the heat capacity. Half is carried by phonons that are faster than 2.3 km/s, and half by those that live longer than 3.5 ps. These medians follow whichever modes still carry the heat, so more scattering can raise them.", "By frequency, in steps of 100 cm⁻¹ from zero, the shares of the heat are 75, 10, 3, 5, 1, 0, 0 and 5%. By branch, counted from the lowest at each wavevector, the first 6 carry 20, 33, 16, 2, 0 and 1%, and the other 66 together 29%.", "These are the 8 modes with the largest shares of the heat on this mesh of 225 wavevectors, each with its number of equivalent wavevectors, its frequency, speed and lifetime, and their joint share: branch 2 at q = (1/5, 0, 0), ×4, 22 cm⁻¹, 2.7 km/s, 25 ps, 12.8%; branch 1 at q = (1/5, 0, 1/9), ×8, 25 cm⁻¹, 2.3 km/s, 10 ps, 6.3%; branch 3 at q = (1/5, 0, 0), ×4, 38 cm⁻¹, 4.3 km/s, 4.3 ps, 5.6%; branch 3 at q = (0, 0, 1/9), ×2, 32 cm⁻¹, 4.7 km/s, 8.7 ps, 5.6%; branch 2 at q = (1/5, 0, 1/9), ×8, 28 cm⁻¹, 2.5 km/s, 7.3 ps, 5.5%; branch 1 at q = (1/5, 1/5, 0), ×4, 27 cm⁻¹, 2.2 km/s, 10 ps, 3.1%; branch 2 at q = (1/5, 1/5, 1/9), ×8, 32 cm⁻¹, 2.2 km/s, 5.7 ps, 3.0%; branch 2 at q = (1/5, 1/5, 2/9), ×8, 43 cm⁻¹, 2.0 km/s, 5.3 ps, 2.0%. The modes nearest Γ also stand for the longer waves that the mesh misses, so their shares, and those of the lowest frequencies, depend on the mesh. The four-phonon rates are sampled at random, so the lifetime and share of a mode that is scattered mostly that way can be far off.", "It would be 19% higher without four-phonon scattering, the same with one isotope of each element, and the same by relaxation times. Tunnelling between modes gives 49% of it, or 0.49 W/(m K), which is left out of the shares of the heat above. Our own correction for the longest sound waves, which phono3py's mesh samples poorly, gives 10% of the conductivity. In grains of 100 nm, whose walls scatter every phonon, it is 0.92 W/(m K), or 92% as much. Of the heat in those grains, tunnelling aside, half is carried below 43 cm⁻¹ and nine tenths below 356, and the lowest three branches carry 62%. With the bulk crystal's tunnelling, the conductivity within such a grain is 1.00 W/(m K) along a, 1.00 along b and 0.76 along c. Tunnelling isn't calculated again for the mean values without four-phonon scattering, with one isotope of each element and in grains, but is held at 0.49 W/(m K).", "By the fitted force constants, the lowest optical mode at Γ is 52 cm⁻¹, moving the atoms mostly perpendicular to c, with 91% of its kinetic energy on Ba; and the lowest mode of the waves that double the cell, at X, is 44 cm⁻¹, moving the atoms mostly along c, with 51% of its kinetic energy on Ba, 23% on O (14% on O3) and 19% on Ge.", "At 600 K its phonons are strongly damped. Heat then also shifts their frequencies, which is left out, and can change the value by a third or more.", "A separate calculation of its harmonic spectrum, by frozen waves, found no imaginary mode at its own wavevectors.", "The remaining notes are on the crystal's structure and ground state.", "The lowest calculated mixture of competing phases rests on the fitted energy of Fe, with which that metal's compounds are usually off by 0.1 eV for each of its atoms, and seldom by over 0.3. Alloys and other metal-rich compounds of Fe are left out in r²SCAN+U, and one of them might lower the mixture."]}, "run_times": {"this_property": ["Drawing of randomly displaced supercells: 2 s on 4 vCPUs (Intel Xeon).", "r²SCAN+U single point, 62 runs (spin-polarised): from 47 s (72 atoms, 6 k-points) to 5.3 min (120 atoms, 2×2×2 k-mesh) on 16 vCPUs (AMD EPYC), summing to 1.8 h.", "PBEsol+U single point, 4 runs (24 atoms, spin-polarised): from 13 s (16 k-points, light settings) to 24 s (24 k-points) on 4 vCPUs (AMD EPYC), summing to 70 s.", "PBEsol+U single point (24 atoms, 175 k-points, spin-polarised): 29 s on 16 vCPUs (AMD EPYC).", "PBEsol+U search for the lowest filling of the orbitals, 2 runs (24 atoms, 8 k-points, spin-polarised, light settings): 12 to 40 s each on 4 vCPUs (AMD EPYC).", "PBEsol+U relaxation (24 atoms, 24 k-points, spin-polarised, 6 steps): 21 s on 16 vCPUs (AMD EPYC).", "PBEsol+U single point with band energies, 2 runs (24 atoms, 175 k-points, spin-polarised): 29 s (bands at 27 k-points) and 33 s (bands at 10 k-points) on 16 vCPUs (AMD EPYC).", "PBEsol+U DFPT permittivity and Born charges with their ground state (24 atoms, 54 k-points, 96-point k-mesh for the field's response in a reduced basis, spin-polarised): 8.3 min on 16 vCPUs (AMD EPYC).", "phono3py and FourPhonon, phonon Boltzmann transport with three-phonon scattering and randomly sampled four-phonon processes, after a fit of force constants to given forces (24 atoms, 225 three-phonon q-points): 2.8 min on 16 vCPUs (AMD EPYC).", "Together these used 32 vCPU-hours."]}}